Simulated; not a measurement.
{"formula": "Mg5RhAu2In2", "space_group": "P4/mbm", "property": "optical response and colour of a metal", "method": {"name": "r²SCAN", "program": "dft", "known_error": "In our tests on 21 metals, its reflectance near 633 nm missed the measured one by 4 percentage points in the median, but by 19 to 28 in copper, TiN and AuAl₂, and in an earlier test by 38 in VN."}, "notes": ["The spectrum is that of independent particles, without local fields or spin–orbit coupling. The free electrons' damping isn't calculated, but taken as 0.1 eV. The transitions between bands are smeared by 0.1 eV, and their lifetimes, which would smooth peaks and dips, are left out.", "A reflectance is a flat surface's at normal incidence, and the colour is that of its mirror reflection in daylight. They and ε are means over polarisations. The film is free-standing and has that mean ε, and the sunlight is AM1.5G. The sphere is far smaller than the wavelength, and a value for a range is a mean over photon energy.", "r²SCAN puts the filled d bands of Au too high, so any transitions from them begin too low, in a true metal by some tenths of an eV.", "The lowest plasmon is taken as the first energy at which ε₁ rises through zero with an ε₂ under 2, or under 5 if that zero is sharp. The strongest peak of energy loss can lie far higher. Over 8 eV ε₁ often grazes zero, so the plasmon can be many eV wide, and another zero could have counted. Its energy hasn't been tested against measurement."], "values": {"unscreened_plasma_energy_of_free_electrons_eV": 5.77, "polarisation_of_plasmon_and_onset": "none, as they are those of the mean ε", "lowest_plasmon_eV": 10.25, "interband_onset_eV": null, "reflectance_percent": {"450 nm": 70, "550 nm": 75, "633 nm": 75, "650 nm": 75}, "permittivity_at_633_nm": {"ε1": -18, "ε2": 18}, "interband_ε2": {"0.5 eV": 142, "0.75 eV": 75, "1 eV": 47, "1.25 eV": 28, "1.5 eV": 21, "2 eV": 17, "3 eV": 8.6, "5 eV": 2.9}, "plasmonic_quality_−ε1/ε2_at_633_nm": 1.0, "colour_CIELAB": {"L*": 89, "a*": -1, "b*": 4, "C*": 4}, "sunlight_absorbed_by_an_opaque_piece_percent": 21, "daylight_through_a_10_nm_film_percent": 23, "width_of_hyperbolic_range_eV": 0.0, "absorption_of_a_small_sphere_in_water_um2_per_um3": {"400 to 700 nm": 14, "700 to 1350 nm": 2.5}, "mean_interband_ε2_from_800_to_2500_nm": 55}, "structure": {"cell": {"a": 11.227, "c": 3.167}, "sites": [["Mg", "2c", 0, 0.5, 0.5], ["Mg", "8j", 0.046, 0.1857, 0.5], ["Rh", "2a", 0, 0, 0], ["Au", "4g", 0.3617, 0.8617, 0], ["In", "4g", 0.1785, 0.6785, 0]], "relaxed_in": "r²SCAN", "starting_structure": "a calculated one from the Alexandria database"}, "ground_state": {"method": "r²SCAN", "program": "dft", "energy_above_hull_meV_per_atom": 94, "magnetic_order": "none"}, "notes_on_the_results": {"notes": ["With the transitions between bands, the lowest plasmon lies at 10.25 eV, where the mean ε₁ rises through zero and ε₂, with the free electrons' part, is 1.0.", "The mean ε₂ of the transitions between bands is already over 1 at 0.3 eV, the lowest energy that is looked at, so no onset is given. A clear window, in which it stays under 1 just above the plasmon, is looked for only where the plasmon lies under 5 eV.", "At 633 nm, depending on the polarisation, it reflects 73% across c and 79% along c, a contrast of 6 points.", "The absorption of a small sphere of it in water has no strong, clear peak between 0.5 and 5 eV, but rises to 186 μm² per μm³ by 5 eV. The sphere's plasmon needs ε₁ near −3.5 and a small ε₂."]}, "run_times": {"this_property": ["r²SCAN single point with independent-particle optics (20 atoms, 144 k-points, 72-point k-mesh for the optics, 258 bands, k·p interpolation between the k-points): 4.0 min on 4 vCPUs (Intel Xeon)."]}}